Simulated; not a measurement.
{"material": "perovskite CaTiO₃ with 1 Bi for Ca and 1 K for Ca in 8 formula units, in the lowest arrangement found, stress-free", "wanted": "its permittivity, soft modes and gap, as a capacitor's dielectric", "series": ["perovskite ATiO₃ with 1 Bi for A and 1 K for A in 8 formula units, in the lowest arrangement found, stress-free: A changes", "perovskite CaTiO₃ with 1 M for Ca and 1 K for Ca in 8 formula units, in the lowest arrangement found, stress-free: M changes", "perovskite CaTiO₃ with 1 Bi for Ca and 1 M for Ca in 8 formula units, in the lowest arrangement found, stress-free: M changes", "perovskite CaTiO₃ with 1 Bi for Ca in 8 formula units, made neutral, in the lowest arrangement found, stress-free: what makes it neutral changes"], "method": "Plane-wave PAW DFT in VASP 6.6.1 (a patched build, r10), at 0 K and without spin, in a neutral periodic cell, Ca₆BiKTi₈O₂₄. It has a cutoff of 600 eV, mostly the GW potentials, a correction for Pulay stress, and 8 k-points, moved a quarter of a step off Γ. The learned potential PET-MAD relaxed all 3 distinct arrangements of the added and missing atoms. It then searched for distortions from 40 shaken starts, and PBEsol relaxed its lowest minimum. Each functional relaxed the atoms and the lattice itself, and went on downhill wherever a vibration at Γ was unstable, alone or with a strain, whose stiffness was taken from the learned potential. So only distortions with this cell's period were tried. Force constants are by central differences: along all 117 directions in PBEsol, and along the soft and polar ones (20 in r²SCAN+rVV10 and 16 in the LDA) in the others, with PBEsol's between the rest. Optical permittivities and Born charges are by perturbation theory, which VASP doesn't have for meta-GGAs. So each permittivity that is labelled r²SCAN+rVV10 has that functional's structure and forces, but PBEsol's optical part and Born charges on that structure. For fields of 1 MV/cm, the atoms are relaxed at fixed strain under the field's forces on their zero-field Born charges, with the symmetry that the field leaves. Gaps are on a finer mesh through Γ. A hybrid's is for the r²SCAN+rVV10 structure, as PBEsol's gap there plus the hybrid's change from it on a coarse mesh. The dielectric-dependent hybrid is PBE0 with its share of exact exchange set to 1 over PBEsol's mean optical permittivity there.", "definitions": "Permittivities are relative and at fixed strain, for one domain with classical ions at 0 K, and have no part from moving walls, hopping defects or carriers. a, b and c are the conventional axes of the ideal perovskite structure, as this cell deforms them. Where it shears them, values along a, b and c are along the three perpendicular directions that lie nearest to them. A mean is a third of the trace. A numerical range is for every force constant being 0.1 eV/Å² stiffer or softer, and a permittivity is given as over a value where a direction that carries a dipole is too flat to resolve. The permittivity between two fields is the change in electric displacement over the change in field, each applied to the relaxed cell. An axis's soft mode is the lowest transverse vibration that gives at least a tenth of the ions' permittivity along it, or else the one that gives most. Where several give about a tenth, a slight change in the forces can change which that is. A negative frequency is an imaginary one. A polar distortion is one that allows a polarisation which the ions on their ideal sites wouldn't, and may be only a dopant's off-centring. Shifts are from the nearest ideal sites, less the anions' mean shift. Their polarisation has no part from the electrons, and includes that of the atoms that move around a dopant or vacancy, which isn't ferroelectricity. Space groups hold within 0.012 Å, and coordinations are Hoppe's effective ones. A cell's framework is the bonds of the cations on Ti's sites, up to 1.3 times each one's mean length. The cell counts as its phase while it keeps most of the ideal framework's bonds, gains few others, and keeps roughly its shape, so it may be tilted, distorted, or rebuilt around a dopant.", "known_errors": ["Against measurements, where the first method is judged by marks that were set beforehand. In these checks alone, a cell with any polar distortion counts as having a 1/ε of 0, since none of the measured crystals is ferroelectric.", "1/ε of titanates and KTaO₃ at room temperature, in r²SCAN+rVV10, PBEsol and the LDA: 5 values are off by a mean 46%, 61% and 32%, or with signs −43%, −61% and −12% (mark 20%). That misses. Scored again afterwards, with each polar cell's own permittivity: 5 values are off by a mean 36%, 42% and 32%, or with signs −33%, −41% and −12%.", "1/ε of rutile, titanates and BaZrO₃ under 50 K, in r²SCAN+rVV10, PBEsol and the LDA: 6 values are off by a mean 32%, 49% and 31%, or with signs −27%, −49% and −2.7% (mark 20%). That misses.", "1/ε between undoped oxides or their axes, in r²SCAN+rVV10, PBEsol and the LDA: 20 changes are off by 23%, 24% and 26% of their mean size (mark 50%); the sign is right in 20, 20 and 20 of 20 (mark 80%). That passes. Scored again afterwards, with each polar cell's own permittivity: 20 changes are off by 24%, 26% and 26% of their mean size; the sign is right in 20, 19 and 20 of 20.", "1/ε with doping or alloying, in rutile, perovskites and MgO, where Al in rutile has only a sign, in r²SCAN+rVV10, PBEsol and the LDA: 7 changes are off by 132%, 122% and 136% of their mean size (mark 50%); the sign is right in 8, 5 and 7 of 10 (mark 80%). That misses. Scored again afterwards, with each polar cell's own permittivity: 7 changes are off by 62%, 72% and 63% of their mean size; the sign is right in 8, 6 and 7 of 10.", "Whether a crystal, alloy or strained film is ferroelectric when cold, in r²SCAN+rVV10, PBEsol and the LDA: it's right in 17, 15 and 17 of 19 (mark 80%). That passes.", "SrTiO₃'s permittivity between ±1 MV/cm at room temperature, from a fit that is probably extrapolated, and which of two directions in rutile a field lowers more, in r²SCAN+rVV10, PBEsol and the LDA: 1 value is off by 39%, 54% and 17%, or with signs 39%, 54% and 17% (mark 30%); the sign is right in 1, 1 and 1 of 1 (mark 100%). That misses.", "Undoped oxides' soft modes at room temperature, in r²SCAN+rVV10, PBEsol and the LDA: 11 values are off by a mean 17%, 27% and 15%, or with signs −14%, −27% and −9% (mark 15%). That misses.", "Undoped oxides' lattice constants at room temperature, in r²SCAN+rVV10, PBEsol and the LDA: 12 values are off by a mean 0.2%, 0.3% and 1.2%, or with signs −0.2%, −0.3% and −1.2% (mark 0.5%). That passes.", "Undoped oxides' optical permittivity, which for the first method is PBEsol's on its structure, in r²SCAN+rVV10, PBEsol and the LDA: 7 values are off by a mean 15%, 16% and 15%, or with signs 15%, 16% and 15% (mark 10%). That misses.", "Undoped oxides' gaps, mostly optical ones, in HSE06, the dielectric-dependent hybrid, r²SCAN+rVV10, PBEsol and the LDA: 18 values are off by a mean 8%, 6%, 29%, 42% and 40%, or with signs −2.6%, 3.0%, −29%, −42% and −40% (mark 10%); 11 changes are off by 38%, 20%, 38%, 48% and 43% of their mean size (mark 50%); the sign is right in 10, 11, 10, 9 and 10 of 11 (mark 80%). That passes.", "Undoped CaTiO₃'s permittivity in r²SCAN+rVV10 is about 290 to 590 along its axes, against a measured 170 at room temperature (quoted by Železný and others).", "A ferroelectric cell's permittivity is that of one frozen domain. So a dopant or strain that makes it more polar can lower it here, and yet raise it at room temperature, by bringing the Curie point nearer. No such permittivity has a check against measurements.", "A finer k-mesh moved a soft mode's force constant by up to 0.1 eV/Å² in rutile, anatase and SrTiO₃, which is about 3% of a permittivity of 100, and 30% of one of 1,000. Equivalent axes can differ by as much. Four cases were repeated whole on finer meshes, which moved their gaps by under 1%.", "In the first 63 repeats in Quantum ESPRESSO, with other potentials, PBEsol's 1/ε differed by a median 3%. Soft crystals differed more: KTaO₃'s permittivity was about 330 here and 2,500 there, and BaO's 109 and 75.", "A doped cell is one arrangement, and not an average over them. So the arrangement, and the cell's shape, can decide the sign of a change, and of a trend with the share.", "The learned potential slightly favours polar forms. Of the first 135 cells that were searched again from another seed, two ended lower, by 1 and 4 meV per formula unit. "], "doubts": ["Some of these results are doubtful; see the notes after them."], "static_permittivity_along_a_b_c": {"r²SCAN+rVV10": [448, 152, 28.0], "PBEsol": [176, 144, 32.8], "LDA": [138, 135, 38.2]}, "mean_static_permittivity": {"r²SCAN+rVV10": 209, "PBEsol": 118, "LDA": 104}, "principal_static_permittivities": {"r²SCAN+rVV10": [28.0, 152, 448], "PBEsol": [29.2, 144, 179], "LDA": [33.6, 135, 142]}, "optical_permittivity_along_a_b_c": {"PBEsol on the r²SCAN+rVV10 structure": [6.0, 6.18, 5.6], "PBEsol": [5.94, 6.17, 5.61], "LDA": [6.05, 6.29, 5.84]}, "along a (the most polarisable axis in PBEsol)": {"static_permittivity's_numerical_range": {"r²SCAN+rVV10": [290, 1130], "PBEsol": [143, 243], "LDA": [117, 173]}, "permittivity_between_fields_of_±1_MV_per_cm": {"r²SCAN+rVV10": 209, "PBEsol": 268, "LDA": 290}, "polarisation_gained_in_each_field_uC_per_cm2": {"r²SCAN+rVV10": [18.43, 18.43], "PBEsol": [37.26, 10.05], "LDA": [42.13, 9.1]}, "energy_stored_in_each_field_J_per_cm3": {"r²SCAN+rVV10": [6.89, 6.89], "PBEsol": [5.35, 4.46], "LDA": [4.82, 4.2]}}, "soft_mode_along_a_b_c_per_cm": {"r²SCAN+rVV10": [35, 41, 157], "PBEsol": [52, 44, 52], "LDA": [59, 45, 59]}, "its_share_of_the_ions'_permittivity": {"r²SCAN+rVV10": [0.9, 0.41, 0.16], "PBEsol": [0.76, 0.3, 0.11], "LDA": [0.7, 0.31, 0.11]}, "the_cell's_lowest_and_highest_optical_vibration_per_cm": {"PBEsol": [44, 817]}, "gap_eV": {"r²SCAN+rVV10": 2.56, "PBEsol": 2.25, "LDA": 2.27, "HSE06": 3.72, "dielectric-dependent hybrid": 3.71}, "dielectric-dependent_hybrid's_share_of_exact_exchange": 0.169, "space_group": {"r²SCAN+rVV10": "Pmm2, with a polar distortion", "PBEsol": "Pm, with a polar distortion", "LDA": "Pm, with a polar distortion"}, "a_b_c_A": {"r²SCAN+rVV10": [3.844, 3.805, 3.904], "PBEsol": [3.844, 3.803, 3.896], "LDA": [3.812, 3.775, 3.83]}, "angles_deg": {"r²SCAN+rVV10": [90.0, 90.0, 90.0], "PBEsol": [90.0, 90.1, 90.0], "LDA": [90.0, 90.1, 90.0]}, "volume_per_formula_unit_A3": {"r²SCAN+rVV10": 57.09, "PBEsol": 56.95, "LDA": 55.11}, "mean_polar_shift_of_Ti_along_a_b_c_A": {"r²SCAN+rVV10": [0.0, 0.0, 0.187], "PBEsol": [-0.05, 0.0, 0.185], "LDA": [-0.057, 0.0, 0.154]}, "polarisation_of_the_ions'_shifts_by_formal_charges_uC_per_cm2": {"r²SCAN+rVV10": 36.5, "PBEsol": 37.7, "LDA": 34.5}, "mean_angle_at_the_anions_that_join_octahedra_deg": {"r²SCAN+rVV10": 156.5, "PBEsol": 155.9, "LDA": 155.7}, "saddles_that_it_left": {"PBEsol": ["Pmm2, with a vibration of 32i per cm, for a gain of 0.46 meV per formula unit"]}, "what_explains_them_in_r²SCAN+rVV10": {"by_element": {"Ca": {"mean_bond_A": 2.471, "shortest_bond_A": 2.33, "coordination": 7.6, "largest_shift_A": 0.55, "mean_PBEsol_born_charge_along_a_b_c_e": [2.56, 2.54, 2.59]}, "Bi": {"mean_bond_A": 2.396, "shortest_bond_A": 2.254, "coordination": 6.0, "largest_shift_A": 0.48, "mean_PBEsol_born_charge_along_a_b_c_e": [4.95, 4.35, 4.16]}, "K": {"mean_bond_A": 2.769, "shortest_bond_A": 2.57, "coordination": 11.4, "largest_shift_A": 0.11, "mean_PBEsol_born_charge_along_a_b_c_e": [1.19, 1.12, 1.23]}, "Ti": {"mean_bond_A": 1.932, "shortest_bond_A": 1.796, "coordination": 5.4, "largest_shift_A": 0.21, "mean_PBEsol_born_charge_along_a_b_c_e": [6.29, 6.67, 5.62]}, "O": {"largest_shift_A": 0.49, "mean_PBEsol_born_charge_along_a_b_c_e": [-2.99, -3.09, -2.74]}}, "framework's_bonds": {"ideal": 48, "lost": 0, "new": 0}, "valence_edge": {"over_the_mean_potential_at_the_oxygen_cores_eV": 122.32, "elements'_shares": {"O": 0.97}}, "conduction_edge": {"over_the_mean_potential_at_the_oxygen_cores_eV": 124.88, "elements'_shares": {"Ti": 0.95}}}, "changes": {"from": "perovskite CaTiO₃, stress-free", "1000 over the mean static permittivity": {"r²SCAN+rVV10": 2.8, "PBEsol": 8.3, "LDA": 4.5, "methods_agree_on_the_sign": "yes", "note": "In PBEsol this change is only an estimate, since a direction in the cell that it's compared with is too flat to resolve. With a force constant of 0.02 eV/Å² there, 1000 over that cell's permittivity is 0.2, but it could be from 0 to 0.9."}, "the permittivity between fields of ±1 MV/cm along the most polarisable axis": {"r²SCAN+rVV10": 18.0, "PBEsol": 60.0, "LDA": 141.0, "methods_agree_on_the_sign": "yes"}, "the gap, in eV": {"r²SCAN+rVV10": -0.28, "PBEsol": -0.18, "LDA": -0.15, "HSE06": -0.25, "dielectric-dependent hybrid": -0.15, "methods_agree_on_the_sign": "yes"}}, "r²SCAN+rVV10_structure": {"cell_A": [[7.687, 0.0, 0.0], [0.0, 7.61, 0.0], [0.0, 0.0, 7.807]], "fractional_positions": {"Ca": "0.0000 0.0000 0.0145; 0.0000 0.5000 0.0197; 0.0000 0.5000 0.5483; 0.5000 0.0000 0.0595; 0.5000 0.0000 0.4912; 0.5000 0.5000 0.4828", "Bi": "0.0000 0.0000 0.5499", "K": "0.5000 0.5000 0.0024", "Ti": "0.2434 0.2550 0.2624; 0.2610 0.2503 0.7630; 0.2434 0.7450 0.2624; 0.2610 0.7497 0.7630; 0.7566 0.2550 0.2624; 0.7390 0.2503 0.7630; 0.7566 0.7450 0.2624; 0.7390 0.7497 0.7630", "O": "0.2797 0.2048 0.9880; 0.0000 0.2416 0.1988; 0.2586 0.0000 0.2777; 0.2154 0.2902 0.4927; 0.0000 0.2016 0.7614; 0.2726 0.0000 0.6885; 0.2797 0.7952 0.9880; 0.0000 0.7584 0.1988; 0.2400 0.5000 0.2094; 0.2154 0.7098 0.4927; 0.0000 0.7984 0.7614; 0.2056 0.5000 0.7837; 0.7203 0.2048 0.9880; 0.5000 0.2540 0.2798; 0.7414 0.0000 0.2777; 0.7846 0.2902 0.4927; 0.5000 0.2835 0.7041; 0.7274 0.0000 0.6885; 0.7203 0.7952 0.9880; 0.5000 0.7460 0.2798; 0.7600 0.5000 0.2094; 0.7846 0.7098 0.4927; 0.5000 0.7165 0.7041; 0.7944 0.5000 0.7837"}}, "notes_on_the_results": {"doubts": ["In r²SCAN+rVV10 and PBEsol a vibration that carries a dipole is so soft that the static permittivity along a (the most polarisable axis in PBEsol) is uncertain by more than 20%.", "The functionals differ more than twofold on the static permittivity along a (the most polarisable axis in PBEsol).", "The functionals end in different space groups, which adds to their differences.", "In PBEsol and the LDA a field of 1 MV/cm seems to switch the cell to another polarisation or form, which may even lie slightly lower, so the permittivity between the fields includes that jump, and may not be reversible.", "In r²SCAN+rVV10, PBEsol and the LDA the cell is polar, so its permittivity may be a frozen ferroelectric's, and far from that at room temperature."]}, "run_times": ["a search with the learned potential PET-MAD (40 atoms): 284 s on 16 vCPUs (AMD EPYC).", "PBEsol relaxation in VASP, 3 runs (40 atoms): 217 to 1,088 s each on 32 vCPUs (AMD EPYC, Intel Xeon).", "PBEsol forces on displaced atoms in VASP, 13 runs (40 atoms): 923 to 2,727 s each on 32 vCPUs (AMD EPYC, Intel Xeon).", "r²SCAN+rVV10 relaxation in VASP, 2 runs (40 atoms): 1,331 to 1,473 s each on 32 vCPUs (AMD EPYC, Intel Xeon).", "PBEsol permittivity and Born charges by perturbation theory in VASP, 2 runs (40 atoms): 1,532 to 1,560 s each on 32 vCPUs (AMD EPYC).", "r²SCAN+rVV10 forces on displaced atoms in VASP, 4 runs (40 atoms): 981 to 1,120 s each on 32 vCPUs (AMD EPYC, Intel Xeon).", "r²SCAN+rVV10 relaxation under constant forces in VASP, 3 runs (40 atoms): 731 to 1,870 s each on 32 vCPUs (AMD EPYC).", "r²SCAN+rVV10 levels on a fine mesh in VASP (40 atoms): 1,165 s on 32 vCPUs (AMD EPYC).", "PBEsol relaxation under constant forces in VASP, 2 runs (40 atoms): 464 to 1,045 s each on 32 vCPUs (AMD EPYC, Intel Xeon).", "PBEsol levels on a fine mesh in VASP, 2 runs (40 atoms): 338 to 493 s each on 32 vCPUs (AMD EPYC, Intel Xeon).", "LDA relaxation in VASP (40 atoms): 359 s on 32 vCPUs (Intel Xeon).", "LDA forces on displaced atoms in VASP, 2 runs (40 atoms): 901 to 1,283 s each on 32 vCPUs (AMD EPYC, Intel Xeon).", "LDA permittivity and Born charges by perturbation theory in VASP (40 atoms): 1,720 s on 32 vCPUs (AMD EPYC).", "LDA relaxation under constant forces in VASP, 2 runs (40 atoms): 585 to 1,162 s each on 32 vCPUs (AMD EPYC).", "LDA levels on a fine mesh in VASP (40 atoms): 369 s on 32 vCPUs (AMD EPYC).", "HSE06 single point in VASP (40 atoms): 1,114 s on 32 vCPUs (AMD EPYC).", "dielectric-dependent hybrid single point in VASP (40 atoms): 996 s on 32 vCPUs (AMD EPYC)."]}